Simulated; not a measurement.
{"formula": "Ca2Au5Ga3", "space_group": "P-4m2", "property": "plasma frequency and Fermi velocity", "method": {"name": "r²SCAN", "program": "The DFT code and BoltzTraP2 26.3.1", "known_error": "In our tests on 28 metals, its plasma frequencies missed the measured ones by 13% in the median and were mostly too high, most of all in the magnets Fe and FeSn, at 1.7 and 2.6 times the measured."}, "notes": ["BoltzTraP2 interpolated the bands from 654 irreducible k-points. The sums over the Fermi surface are at 300 K, without spin–orbit coupling. The plasma frequency is Drude's, unscreened. All electrons are taken to have one mean free path λ, which isn't calculated. Correlations that make electrons heavier are left out."], "structure": {"cell": {"a": 4.181, "c": 11.707}, "sites": [["Ca", "2g", 0, 0.5, 0.2493], ["Au", "1a", 0, 0, 0], ["Au", "1b", 0.5, 0.5, 0], ["Au", "1c", 0.5, 0.5, 0.5], ["Au", "2g", 0, 0.5, 0.8402], ["Ga", "1d", 0, 0, 0.5], ["Ga", "2g", 0, 0.5, 0.6305]], "relaxed_in": "r²SCAN", "starting_structure": "a calculated one from the Alexandria database"}, "values": {"plasma_frequency_eV": 5.0, "rms_fermi_velocity_1e5_m_per_s": 7.49, "resistivity_times_mean_free_path_1e-16_ohm_m2": 16.6, "lowest_plasma_frequency_eV": 3.39, "highest_plasma_frequency_eV": 5.64, "resistivity_times_mean_free_path_along_best_axis_1e-16_ohm_m2": 13.2, "resistivity_times_mean_free_path_along_worst_axis_1e-16_ohm_m2": 35.2}, "ground_state": {"method": "r²SCAN", "program": "dft", "energy_above_hull_meV_per_atom": 78, "magnetic_order": "none"}, "notes_on_the_results": {"notes": ["The plasma frequency is 5.64 eV in the ab plane and 3.39 along c, with a root mean square of 5.00. On their own k-mesh, these sums have 0.35 states per eV and atom at the Fermi level.", "The resistivity times λ is 13.2 × 10⁻¹⁶ Ω m² in the ab plane and 35.2 along c, with a harmonic mean of 16.6."]}, "run_times": {"this_property": ["r²SCAN single point with band energies (10 atoms, 256 k-points, bands at 50 k-points): 73 s on 4 vCPUs (Intel Xeon).", "r²SCAN single point with band energies, 6 runs (10 atoms, 256 k-points): from 21 s (bands at 266 k-points) to 75 s (bands at 320 k-points) on 16 vCPUs (Intel Xeon), summing to 4.3 min.", "BoltzTraP2, band interpolation and Boltzmann transport, 4 runs (10 atoms, 7 bands): from 12 s (105 irreducible k-points) to 16 s (654 irreducible k-points) on 4 vCPUs (AMD EPYC), summing to 55 s.", "Together these used 77 vCPU-minutes."]}}